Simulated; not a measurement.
{"material": "amorphous Si₇₃Y₂₇ oxynitride with 48% N", "nominal_atomic_percent": {"N": 28.83, "O": 31.23, "Si": 29.15, "Y": 10.78}, "how_its_cells_were_made": "The learned potential PET-MAD-S 1.6 cooled 6 melts of about 99 atoms (starting temperature 3800 to 4300 K) at 84 to 95 K/ps, with its pressure corrected to DFT's, to 45% of their starting temperature, and then to 300 K in a few ps. VASP, in r²SCAN+rVV10 without spin, then relaxed each glass's atoms and volume at 0 K. Springs kept the hot anions from pairing. So fast a quench leaves more disorder than a real glass has, and the composition may really crystallise or unmix.", "cell": "Number 2 of 6. One cell's values scatter about the glass's.", "atoms_in_the_cell": {"N": 29, "O": 31, "Si": 29, "Y": 11}, "structure": {"method": "A learned potential's quench, last relaxed in r²SCAN+rVV10 by our DFT code.", "cubic_cell_side_angstrom": 10.722, "positions_angstrom": {"N": [[8.0, 8.26, 6.96], [5.2, 0.37, 8.19], [3.42, 3.44, 1.41], [3.26, 0.63, 2.3], [4.6, 2.47, 3.86], [6.64, 6.04, 7.75], [3.3, 8.63, 1.03], [5.71, 9.65, 4.74], [3.56, 2.63, 6.41], [1.35, 10.46, 0.44], [7.95, 7.2, 0.61], [4.39, 7.74, 3.17], [8.57, 9.69, 4.64], [4.22, 4.99, 8.1], [2.73, 4.5, 3.86], [5.57, 5.08, 2.89], [2.21, 0.89, 8.64], [10.02, 8.76, 1.86], [3.48, 9.01, 8.98], [6.09, 7.02, 5.11], [4.07, 2.68, 9.35], [2.03, 4.69, 9.65], [8.03, 0.35, 7.42], [7.67, 1.2, 9.93], [7.41, 4.6, 5.23], [7.15, 9.23, 2.23], [5.09, 8.25, 7.32], [6.63, 9.29, 9.38], [10.29, 10.23, 6.75]], "O": [[10.2, 5.08, 5.66], [2.47, 6.92, 7.7], [1.6, 7.37, 3.27], [8.4, 4.0, 7.84], [6.05, 3.26, 7.44], [9.46, 3.75, 3.46], [10.6, 8.21, 8.48], [1.48, 2.36, 0.01], [1.43, 1.85, 4.11], [4.0, 0.36, 10.64], [2.01, 9.36, 7.01], [10.5, 2.13, 7.24], [4.77, 4.74, 5.44], [10.25, 0.81, 9.4], [3.02, 0.07, 4.97], [8.87, 9.59, 10.54], [9.81, 0.75, 1.28], [1.75, 4.71, 6.95], [1.7, 7.14, 10.34], [7.93, 3.6, 1.17], [6.13, 5.08, 10.19], [6.99, 0.95, 3.94], [5.7, 2.0, 1.52], [3.28, 6.07, 1.62], [0.56, 5.12, 1.25], [0.99, 10.26, 3.1], [3.45, 7.92, 5.58], [10.19, 5.67, 9.71], [8.98, 6.23, 3.54], [0.37, 7.77, 5.86], [4.51, 6.9, 9.99]], "Si": [[2.22, 0.5, 3.64], [2.83, 3.35, 10.46], [0.92, 5.72, 10.49], [0.15, 10.16, 1.66], [3.14, 7.9, 10.19], [4.88, 8.19, 4.66], [5.95, 5.45, 4.54], [3.84, 0.94, 9.12], [7.13, 4.49, 7.03], [5.15, 9.3, 8.63], [3.33, 8.31, 7.27], [8.43, 8.7, 1.26], [6.54, 7.47, 6.71], [6.94, 0.15, 8.8], [2.61, 5.36, 8.15], [4.42, 3.35, 7.72], [1.18, 0.91, 9.94], [2.96, 7.53, 2.4], [0.46, 8.8, 7.13], [3.87, 4.81, 2.5], [9.04, 4.94, 4.55], [4.26, 2.04, 2.24], [9.67, 0.81, 7.68], [8.99, 0.48, 10.6], [5.4, 5.84, 9.0], [8.55, 9.71, 6.31], [3.77, 3.52, 4.91], [3.01, 10.32, 0.95], [7.12, 10.0, 3.78]], "Y": [[8.59, 7.72, 9.12], [10.44, 4.3, 7.73], [0.95, 3.47, 2.75], [10.04, 8.17, 3.96], [9.0, 5.42, 1.33], [5.8, 7.4, 1.39], [1.92, 6.31, 5.26], [5.22, 0.87, 5.47], [7.1, 2.89, 3.07], [1.71, 1.02, 6.47], [6.47, 2.99, 10.46]]}}, "density": {"method": "The volume that VASP's r²SCAN+rVV10 gave after the learned potential's quench.", "known_error": "It was 4% from the measured density (root mean square) in 45 oxide glasses and dense films.", "g_per_cm3": 3.63}, "thermal_conductivity": {"method": "Calculated by the harmonic theory of Allen and Feldman, in r²SCAN+rVV10 without spin, by our plane-wave PAW DFT code. That relaxed the cell's atoms again at its volume, to 0.003 eV/Å, and found its force constants by perturbation theory, at 500 eV and Γ. They were interpolated to 4×4×4 wavevectors, with the long-ranged forces of the Born charges. A mode's diffusivity sums its couplings to the others by the heat flux, and we gave that sum's delta function a Gaussian's standard deviation of 1.5 meV, which is four spacings of the lower half of the modes. The modes have Bose–Einstein statistics, and the structure is frozen at every temperature. Anharmonicity, the long free paths of sound waves, any electrons' heat and a film's interfaces are left out.", "known_error": "It usually reads low, and it failed its check on films. For about 55 bulk oxide glasses at room temperature, it gave a median 0.8 of the measured value, and 0.65 to 1.1 for eight in ten. About a quarter of those were measured as diffusivities, which we multiplied by our own heat capacities. For 19 oxide and nitride films the median was 0.8 too, but that range was 0.5 to 1.6, and it predicted the changes between one laboratory's films no better than assuming none. In–Zn and In–Ga–Zn oxides read 0.45 to 0.75, and no oxide of Hf or Zr could be checked. Other temperatures are nearly unchecked, and the cold values can be much lower still, as Si₃N₄'s was at 100 K.", "at_300_k_w_per_m_k": 0.847, "along_x_y_and_z_at_300_k_w_per_m_k": [0.869, 0.783, 0.89], "by_temperature_w_per_m_k": {"100 K": 0.371, "150 K": 0.544, "200 K": 0.675, "250 K": 0.773, "300 K": 0.847, "400 K": 0.948, "500 K": 1.01, "600 K": 1.05}}, "dielectric_response": {"method": "Perturbation theory in r²SCAN+rVV10 by our DFT code, on a shifted 2×2×2 mesh, with the ions' part from the harmonic modes at Γ. One soft mode can dominate that part in a cell.", "known_error": "These weren't themselves checked against measurements. In 356 oxide cells both constants were a median 2% above those of a method in VASP, whose static constant erred by about 25% against measured oxides. That one was 1.6 to 1.8 times too high for five of nine films with much La or Zr, and only 0.4 to 0.6 of the four highest measured constants, those of Nb₂O₅, SrTa₂O₆, LaLuO₃ and a bismuth borate.", "electronic_dielectric_constant": 3.67, "static_dielectric_constant": 10.7, "mean_born_charges_e": {"N": -2.4, "O": -2.08, "Si": 3.21, "Y": 3.73}}, "run_times": ["r²SCAN+rVV10 relaxation, perturbation theory with a field and Allen–Feldman sums in our DFT code (100 atoms): 437 s on 16 vCPUs (AMD EPYC)."]}